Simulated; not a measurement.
{"what": "Modifying a surface, as before an etch: H replaced by F, on Si(100)-(2×1), with one H on each dimer atom", "coverage": "8 exchanges in the cell, which is 6.8 per nm², or 1 for each (1×1) cell of the unreconstructed face", "series": "The coverage changes, through 1, 2, 4, 6 and 8 in the cell.", "method": "Plane-wave PAW DFT in our DFT code, with a smooth cutoff centred on 570 eV, a Γ-centred 3×3 mesh, a dipole correction, and Gaussian smearing of 0.02 eV, extrapolated to zero. Slabs and gases were relaxed in r²SCAN+rVV10. RPBE, rev-vdW-DF2 and HSE06 are single points on the r²SCAN+rVV10 structures and lattice, and of those only rev-vdW-DF2 has dispersion. The cell keeps the untreated lattice, so a modified layer can be strained. Energies have no zero-point, thermal or spin–orbit terms, and none is a barrier. Each slab's energy had a search for lower electronic states, spin-polarised ones included (a lighter one in HSE06). Each gas is the lowest of a few shapes, in each functional's own lowest spin, which needn't be the measured ground state.", "starting_surface": "H₂₄Si₅₆, over 118.2 Å². The slab was cut from the bulk crystal, with 7 atomic layers and an H-capped back. The lowest 2 layers and their H are held. This is the flat monohydride, whereas a wafer that was last cleaned in HF is rougher and richer in H.", "search": "Basin hopping with short anneals, on the learned potentials PET-MAD-XS and PET-MAD-S (1.6), which have no spin, tried 10,784 structures, with the added atoms on the surface, in its bonds and beneath it. The lowest structures on like materials, from other starting surfaces and with other added elements were also tried here, first on a learned potential. The surface's own atoms could move, but none was added or lost beyond the exchange, which fixes only the net composition. A structure didn't count if a molecule had come off (but for a hydride that hydrogen bonds hold), if two like added atoms had bonded, if one lay among the held atoms, or if it stood over 6 Å above the starting top. DFT calculated 15 of them and relaxed 2, with PET-MAD-S choosing the optimiser's steps. The lowest in this cell needn't be the real surface's form, nor one that it can reach.", "known_errors": "This kind's check against measurements passed for structures, and missed for energies and levels. In r²SCAN+rVV10, 25 bond lengths of adatoms on metals, Si and Ge were off by a mean 1.3% (0.03 Å), and the commonest site was right in all 30 layers, though for I on Ni(100) the lowest structure was a rebuilt one, and not the measured overlayer. It overbound H, O, Cl and I on metals by a mean 12% of the bond to the free atom (0.41 eV in 14 cases, against a mark of 8%), and by 28% in the four with a halogen. On those 14, rev-vdW-DF2 erred by 12% and RPBE by 5%. They take the lowest calculated coverage, which can be below the measured one. In r²SCAN+rVV10, eight changes of a work function, ionisation energy or electron affinity were off by a mean 38% (0.51 eV, against a mark of 25%), and 11 of 12 measured signs were right. The largest error was 87% (2.6 eV), for O on diamond, where the search found a rebuilt layer that the real surface needn't have. No binding energy was checked on a semiconductor. Against nine measured enthalpies of reactions among main-group gases, the bare electronic energies were off by a mean 2% (0.16 eV) in r²SCAN+rVV10, 8% in RPBE, 5% in rev-vdW-DF2 and 2% in HSE06. Against four of tungsten's fluorides, which also lack spin–orbit coupling, r²SCAN+rVV10 overbound by a mean 7% (0.9 eV). Removal energies haven't been checked against measurements, and aren't etch rates. They can jump by several eV between coverages, with how well the hole heals. Of about 1,600 whose remaining atoms another calculation also reached, a fifth were over 10% lower with the rest in its lowest known form. RPBE's removal energies can be far below the others'. In one test each on Si, TiN and HfO₂, relaxing the slabs in RPBE at its own volume raised them by 1, 5 and 19% (up to 0.65 eV), which closed under a fifth of that difference. A second search, twice as hard and from another seed, ended over 0.05 eV a cell above or below the first in 3 of 78 plain overlayers, and in 33 of 76 rebuilt layers. Those 33 differed by a median 3% of the mean reaction energy (0.04 eV), and four by over 10%. On the same structures and one k-point, VASP differed from our DFT code by a mean 0.7% in both 173 reaction energies (0.01 eV) and 100 removal energies (0.03 eV).", "lowest_structure_in_r²SCAN+rVV10": "The added atoms lie on the surface, and break none of its back bonds.", "reaction_energies_eV (negative is downhill)": [{"reaction": "H(surface) + HF(g) → F(surface) + H₂(g)", "mean_from_the_starting_surface": {"r²SCAN+rVV10": -0.98, "RPBE": -0.8, "rev-vdW-DF2": -0.94, "HSE06": -0.79}, "methods_on_its_sign": "they agree", "mean_from_6_to_8_in_the_cell": {"r²SCAN+rVV10": -0.94, "RPBE": -0.76, "rev-vdW-DF2": -0.89, "HSE06": -0.74}}, {"reaction": "H(surface) + 1/2 F₂(g) → F(surface) + 1/2 H₂(g)", "mean_from_the_starting_surface": {"r²SCAN+rVV10": -3.79, "RPBE": -3.5, "rev-vdW-DF2": -3.65, "HSE06": -3.69}, "methods_on_its_sign": "they agree"}], "taking_off_an_atom": {"about": "The energy to take one atom of the surface into the gas, alone or with ligands from within 5 Å. PET-MAD-S ranked up to 12 unlike atoms that have enough within that reach, mostly with only their own and the nearest others, and DFT relaxed what the easiest of those left behind. That had no further search, so each value is an upper bound on its reaction's energy in this cell. A lone atom was taken from a modified site. Bonds and moves are net changes, since a like atom can drop into the hole. Only these products were tried.", "from_this_surface": [{"leaves_as": "SiF(g)", "its_unpaired_electrons_in_r²SCAN+rVV10": 1, "energy_eV": {"r²SCAN+rVV10": 6.08, "RPBE": 5.13, "rev-vdW-DF2": 5.55, "HSE06": 5.99}, "methods_on_the_sign": "they agree", "bonds_cut": {"Si–Si": 3}, "its_ligands": "It had 1 of its 1 ligand already.", "atoms_tried": 3, "largest_move_of_the_rest_Å": 1.44}, {"leaves_as": "SiF₂(g)", "its_unpaired_electrons_in_r²SCAN+rVV10": 0, "energy_eV": {"r²SCAN+rVV10": 4.92, "RPBE": 3.71, "rev-vdW-DF2": 4.12, "HSE06": 4.66}, "methods_on_the_sign": "they agree", "bonds_cut": {"Si–F": 1, "Si–Si": 3}, "its_ligands": "It had 1 of its 2 ligands, and took 1 from other atoms.", "atoms_tried": 3, "largest_move_of_the_rest_Å": 0.42}, {"leaves_as": "SiF₄(g)", "its_unpaired_electrons_in_r²SCAN+rVV10": 0, "energy_eV": {"r²SCAN+rVV10": 4.25, "RPBE": 3.32, "rev-vdW-DF2": 3.76, "HSE06": 4.15}, "methods_on_the_sign": "they agree", "bonds_cut": {"Si–Si": 3, "Si–F": 3}, "its_ligands": "It had 1 of its 4 ligands, and took 3 from other atoms.", "atoms_tried": 3, "largest_move_of_the_rest_Å": 0.61}], "from_the_starting_surface": [{"leaves_as": "SiH(g)", "its_unpaired_electrons_in_r²SCAN+rVV10": 1, "energy_eV": {"r²SCAN+rVV10": 6.92, "RPBE": 6.04, "rev-vdW-DF2": 6.48, "HSE06": 6.86}, "methods_on_the_sign": "they agree", "bonds_cut": {"Si–Si": 3}, "its_ligands": "It had 1 of its 1 ligand already.", "atoms_tried": 3, "largest_move_of_the_rest_Å": 1.04, "with_the_rest_in_its_lowest_known_form": {"about": "Another calculation reached a lower structure of the remaining atoms, by taking SiI off the surface with H replaced by I (1 in the cell). Getting there from this one may take several hops, which weren't calculated.", "energy_eV": {"r²SCAN+rVV10": 6.76, "RPBE": 5.9, "rev-vdW-DF2": 6.31, "HSE06": 6.73}}}]}, "the_modified_layer": {"about": "All in r²SCAN+rVV10, as means over each group. For the surface's own atoms, two numbers are the values before and after the modification. Bonds are judged by distance. A back bond joins two of the starting surface's atoms, other than H and terminal groups, and counts as broken once it's 25% longer or another atom has gone into it. ICOHP (more negative for a stronger covalent bond, and not a bond energy) and the bond order ICOBI come from our DFT code's own, still provisional projection, and compare only between bonds of the same elements. Bader's charges are left out where their basins are in doubt. Löwdin's depend on the projection, and show only trends.", "added_atoms": [{"atoms": "8 F, bonded to 1 Si", "height_over_those_Å": 1.5, "Bader_charge_e": -0.87, "Löwdin_charge_e": -0.46, "F–Si": {"length_Å": 1.601, "ICOHP_eV": -8.17, "ICOBI": 0.67}}], "lowest_and_highest_added_atom_over_the_starting_top_Å": [0.09, 0.09], "mean_distance_to_the_nearest_like_added_atom_Å": {"F": 3.52}, "the_surface's_atoms": [{"atoms": "8 Si, bonded to 1 F of the added atoms", "rise_Å": -0.02, "Bader_charge_e": [0.68, 0.89], "change_of_Löwdin_charge_e": 0.54, "back_bonds_an_atom": {"before": 3.0, "kept": 3.0}, "kept_back_bonds": {"to": "Si", "length_Å": [2.373, 2.377], "ICOHP_eV": [-5.35, -5.5], "ICOBI": [0.934, 0.877]}}], "broken_back_bonds_in_the_cell": 0}, "levels_eV": {"about": "The edges are the highest filled and lowest empty levels on the mesh, from the vacuum over the top face. The whole slab's are often states of its untreated back, so the upper half's take only levels with a third or more of their weight above about the starting slab's middle, and can jump by 1 eV or more as a level crosses that share. They are a thin slab's, which may be surface states, and aren't the bulk's ionisation energy or electron affinity.", "edges": {"r²SCAN+rVV10": {"before": {"whole_slab": [-5.22, -3.77], "upper_half": [-5.22, -3.77]}, "after": {"whole_slab": [-6.71, -5.48], "upper_half": [-6.71, -5.48]}}, "HSE06": {"before": {"whole_slab": [-5.46, -3.59], "upper_half": [-5.46, -3.59]}, "after": {"whole_slab": [-7.08, -5.41], "upper_half": [-7.08, -5.41]}}}, "rise_of_the_vacuum_level_over_the_held_atoms'_potential": {"r²SCAN+rVV10": 1.6, "RPBE": 1.51, "rev-vdW-DF2": 1.56, "HSE06": 1.73}}, "other_structures": {"others_that_r²SCAN+rVV10_relaxed_to_within_0.01_to_0.2_eV_a_cell": 0}, "structure": {"about": "Relaxed in r²SCAN+rVV10, in Cartesian Å, and without its 52 deepest atoms.", "cell": [[10.872, 0.0, 0.0], [0.0, 10.872, 0.0], [0.0, 0.0, 30.0]], "added": ["F 2.83 5.32 12.43", "F 5.55 8.04 12.43", "F 0.11 2.61 12.43", "F 8.27 10.76 12.43", "F 8.04 5.55 12.43", "F 5.32 2.83 12.43", "F 2.60 0.11 12.43", "F 10.76 8.27 12.43"], "others": ["Si 0.50 2.22 10.93", "Si 3.22 4.93 10.93", "Si 5.94 7.65 10.93", "Si 8.66 10.37 10.93", "Si 7.65 5.94 10.93", "Si 2.22 0.50 10.93", "Si 4.93 3.22 10.93", "Si 10.37 8.66 10.93", "Si 4.13 6.74 9.73", "Si 6.85 9.46 9.73", "Si 1.41 4.02 9.73", "Si 9.57 1.30 9.73", "Si 4.02 1.42 9.73", "Si 6.74 4.13 9.73", "Si 9.46 6.85 9.73", "Si 1.30 9.57 9.73", "Si 0.00 5.44 8.46", "Si 2.72 8.15 8.46", "Si 5.44 0.00 8.46", "Si 8.15 2.72 8.46"]}, "run_times": ["r²SCAN+rVV10 relaxation of the starting surface in our DFT code, with other functionals' single points (80 atoms): 309 s on 16 vCPUs (AMD EPYC).", "r²SCAN+rVV10 relaxations of a gas in our DFT code, with other functionals' single points, 7 runs (2 to 5 atoms): 29 to 1,851 s each on 8 vCPUs (AMD EPYC).", "relaxations with the treatment undone, on the learned potential PET-MAD-S (1.6): 96 s on 16 vCPUs (AMD EPYC).", "r²SCAN+rVV10 relaxations of the surfaces that products leave behind, in our DFT code, with other functionals' single points, 3 runs (75 to 78 atoms): 731 to 6,054 s each on 16 vCPUs (AMD EPYC, Intel Xeon).", "HSE06 single points in our DFT code, from r²SCAN+rVV10's states, 2 runs (75 to 80 atoms): 49 to 90 s each on one H200.", "a look for atoms to remove, on the learned potential PET-MAD-S (1.6): 27 s on 16 vCPUs (AMD EPYC).", "basin hopping on the learned potentials PET-MAD-XS and PET-MAD-S (1.6), 2 runs (80 atoms): 1,049 to 1,627 s each on 16 vCPUs (AMD EPYC).", "r²SCAN+rVV10 relaxations of a coverage's candidates in our DFT code, with other functionals' single points (80 atoms): 1,157 s on 16 vCPUs (AMD EPYC).", "relaxations with a learned potential, and not DFT, 2 runs (80 atoms): 1 s each on one shared H100."]}